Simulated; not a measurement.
{"title": "A matched pair for the selective deposition of Ru: Ru(chd)(CO)₃, with no inhibitor, on Mo(110) and on SiO₂", "precursor": "Ru(chd)(CO)₃ [tricarbonyl(1,3-cyclohexadiene)ruthenium]", "co-reactant": "H₂ [hydrogen]", "series": ["Selective deposition: Ru(chd)(CO)₃ [tricarbonyl(1,3-cyclohexadiene)ruthenium], with no inhibitor, on two surfaces. The first is each member in turn, and the second is amorphous SiO₂ with 4.1 OH per nm²", "Selective deposition: each precursor, with no inhibitor, on two surfaces. The first is bare Mo(110), and the second is amorphous SiO₂ with 4.1 OH per nm²"], "method": "Plane-wave PAW DFT, on periodic slabs. Learned potentials quenched any glass and proposed the poses and paths, and r²SCAN+rVV10 refined the lowest, so it gives the structures, bond lengths and charges. The other functionals' energies are single points on those structures, with hybrids only where the slab has a gap. A lower pose or path may exist, and only a few sorts of first reaction were searched.", "known_errors": "Such calculations failed our test of whether they predict a measured selectivity. A kinetic rule, which we fixed beforehand, turned their energies into a call of growth on one surface, on the other, or with no selectivity. It was right for 22 of 50 published cases (44%), where always saying “no selectivity” is right for 25. Of the 25 selective cases it got 6 and had 3 backwards, and it called 9 of the other 25 selective. Where all the functionals agreed it was right for 19 of 38. On 24 further cases it got 11, as does that same guess. This tests the slabs, the energies and that rule together, and says nothing of any one energy's accuracy. The simpler comparisons of rates that are given here weren't tested themselves, and neither they nor the methods' agreement should be read as a forecast of whether or where a film grows. Each surface is one small, ideal patch, which is taken to stay as it is. A rate is that of the most reactive site that was found, however scarce, so a face with few such sites can seem as reactive as one with many. Steps, grain boundaries, dirt, later reactions, the precursor's decomposition in the gas and the growth of nuclei are left out, so a ratio of first steps' rates isn't a film's selectivity. This method's transition states missed our check against measurements: r²SCAN+rVV10 put 18 of 19, mostly of small molecules on silicon and metals, lower against the gas than experiments do, and was off by 0.38 eV on average (76% of their mean size, or 3.7 decades in a rate at 250 °C), and rev-vdW-DF2 by 0.30 eV (59%). A second check judged r²SCAN+rVV10's mean errors by pass marks that we fixed beforehand. Its measurements are mostly of small molecules, and its desorptions mostly of weakly bound ones, near 200 K. The 55 free-energy barriers to desorption from metals were 22% off, mostly too high, which passes, but is no better than guessing one value for all (rev-vdW-DF2 was 30% off, mostly too low, and misses). Without Au and Ag r²SCAN+rVV10's error is 32%, which would miss. The 31 on bare oxides and graphite were 18% off, which passes (rev-vdW-DF2 was 29% off, and misses). The 20 prefactors of desorption were 1.5 decades off, mostly too high, which only just passes, but is no better than guessing one value for all. The 16 free-energy barriers to a first reaction on metals were 26% off, mostly too low, which misses (rev-vdW-DF2 was 26% off, mostly too low, and misses). The 14 free-energy barriers to a layer's decomposition on metals were 51% off, mostly too high, which misses, and is no better than guessing one value for all (rev-vdW-DF2 was 50% off, and misses). The worst was four times too high, in a perfect layer that left its fragments no free site, and 3 more layers gave no value. The 10 chances that a precursor reacts at a collision were 4.2 decades off, too high in 8, which misses, and is no better than guessing one value for all (rev-vdW-DF2 was 4.0 decades off, too high in 8, and misses). About half of those references are our estimates from the dose that saturates a face, whereas the calculation is for its best site. The 12 chances that H₂ or CH₄ reacts at a collision with a metal were 1.6 decades off, too high in 12, which passes (rev-vdW-DF2 was 1.0 decades off, too high in 10, and passes). The 43 full layers' densities were 27% off, which misses. On metals the outcome was right for 42 of 43 molecules that react on heating, and 18 of 27 that leave whole, which misses. Another 5 of its slowest cases hadn't ended. No rate was checked for a precursor of Mo, Ru or Hf, on a native oxide, or for any precursor on a layer. The SiO₂ slab isn't in its lowest form. The values here count from the slab as it was prepared, unless they say otherwise.", "definitions": "Energies are electronic ones, in eV, with no zero-point term. A binding energy, a top and a reaction energy count from the surface and the molecule apart, and are negative where they lie lower. A reaction's top is its highest saddle, or what stands in for one, and its products may lie higher still. Its barrier is that top above the whole molecule's bound state, as it's given. No barrier was searched between that state and the gas or a path's start, so the desorption barrier is taken as the binding's size. A reaction's values are those of the site where its path was followed, and its product may lie lower at another. A table of the fastest reaction's rates takes each method's own fastest at each temperature. A star marks what is bound to the surface, and ·H a molecule or ligand that has taken up a hydrogen.", "rates": {"about": "Rates are by transition-state theory, from each named method's energies on r²SCAN+rVV10's structures, with a value for each temperature. The spread is the range of the methods' logarithms. rev-vdW-DF2 and optB88-vdW are close kin, so their agreement shows little. Gases are ideal, with their translation, rigid rotation, symmetry number and spin. Calculated vibrations are r²SCAN+rVV10's harmonic ones, of the whole molecule and of the surface's light atoms that it engages. A small imaginary one counts as real, and any under 50 cm⁻¹ is raised to that. Estimated vibrations come from a rule of ours, which turns a gas's rigid motions into soft vibrations and is fitted to calculated ones, so their prefactors are only typical ones. On 919 calculated states, most of them outside that fit, it misses the free energy's thermal part by 12% on average (about 13-fold in a rate at 280 °C), and by far more with bulky ligands, so it's shifted to match a like calculated state where there is one. Where H₂ meets a precursor's fragment, the estimate for a top or an added product is instead the median of the like calculated ones, which misses those by 7% on average. Every site is taken to cover 0.2 nm², to match the calculated one, to ignore its neighbours and to trap each molecule that strikes it while it's empty. Desorption follows from that by detailed balance. “At once” marks a constant over kT/h, about 10¹³ s⁻¹, where this theory fails and no spread is given. A reaction's rate is how fast an unreacted site is converted for good, if that were its only reaction. A product can fall back until its by-product leaves, or until a further step uses it up, which is assumed to take a second. Only the time that a site spends unreacted is counted, so a rate can exceed that step's. An H atom that splits off an arriving molecule on a metal is assumed not to return. The rate includes the wait for a molecule, so it can't exceed the collisions, and methods that all reach that limit may still differ on the barrier. Tunnelling, other conformers and a weakly bound molecule's free gliding are left out, so the spread isn't the whole error. These are single steps on an ideal face, and not rates of growth.", "celsius": [150, 250, 350], "pressures_Pa": {"precursor": 10, "co-reactant": 100}}, "surfaces": {"Mo(110)": {"is": "bare Mo(110)", "work_function_eV": {"r²SCAN+rVV10": 4.74}}, "SiO₂": {"is": "amorphous SiO₂ with 4.1 OH per nm²", "note": "This is one patch of 1.5 nm² of one glass, whose sites differ from each other and from other patches'. It has strained small rings, and hollows about 5 Å deep.", "slab's_band_edges_from_the_vacuum_eV": {"r²SCAN+rVV10": {"highest_filled": -8.15, "lowest_empty": -1.93}, "HSE06-D3(BJ)": {"highest_filled": -9.09, "lowest_empty": -1.75}}}}, "precursor_on_the_clean_surfaces": {"SiO₂": {"cell": "1.45 nm², 101 atoms before the gas, 1×1 k-points and 540 eV", "whole_molecule": {"held_by": "2 hydrogen bonds between its O and the face's H", "shortest_distances_Å": {"its O to the face's H": 1.79}, "bader_charge_of_the_bound_molecule_e": 0.03, "binding_energy_eV": {"r²SCAN+rVV10": -0.96, "rev-vdW-DF2": -0.81, "optB88-vdW": -1.17, "HSE06-D3(BJ)": -1.04, "ωB97M-V": -0.96, "spread": "0.36 eV (37%)"}, "vibrations": "calculated", "desorption": {"log10_prefactor_per_second_at_250_C": 19.0, "log10_rate_constant_per_second": {"r²SCAN+rVV10": [8.9, 10.8, 12.1], "rev-vdW-DF2": [10.7, 12.3, "at once"], "optB88-vdW": [6.4, 8.8, 10.4], "HSE06-D3(BJ)": [7.9, 10.1, 11.5], "ωB97M-V": [8.9, 10.8, 12.1], "spread": [4.3, 3.5, null]}}}, "fastest_reaction_by_r²SCAN+rVV10_at_250_C": {"equation": "Ru(chd)(CO)₃ → Ru(chd)(CO)₂* + CO", "doubts": ["Some of these results are doubtful; see the notes after them."], "sort": "loss of its CO to the gas", "lengths_at_its_top_Å": {"Ru–C, parting": 3.04, "Ru–O, forming": 2.7}, "reaction_energy_with_the_by_product_in_the_gas_eV": {"r²SCAN+rVV10": 0.91, "rev-vdW-DF2": 0.96, "optB88-vdW": 0.65, "HSE06-D3(BJ)": 0.76, "ωB97M-V": 0.55, "spread": "0.41 eV (45%)"}, "the_same_with_the_product_settled_to_a_lower_form_which_the_rates_do_not_use_eV": {"r²SCAN+rVV10": 0.72, "rev-vdW-DF2": 0.78, "optB88-vdW": 0.41, "HSE06-D3(BJ)": 0.58, "ωB97M-V": 0.39, "spread": "0.39 eV (54%)"}, "desorption_barrier_of_the_by_product_eV": {"r²SCAN+rVV10": 0.13, "rev-vdW-DF2": 0.11, "optB88-vdW": 0.16, "HSE06-D3(BJ)": 0.14, "ωB97M-V": 0.12, "spread": "0.05 eV (38%)"}, "vibrations": "calculated and estimated", "log10_prefactor_per_second_at_250_C": 14.9, "notes_on_the_results": {"doubts": ["Another proposed path, which might be lower, came to nothing in DFT."]}}, "other_reactions": [{"equation": "O–H* + Ru(chd)(CO)₃ → O–Ru(CO)₃(chd·H)*", "doubts": ["Its top is the highest structure on the lowest way through all that DFT's search calculated, and may be no true saddle."], "r²SCAN+rVV10": {"reaction_energy_eV": -0.69}, "notes_on_the_results": {"doubts": ["At 250 °C its product mostly falls back."]}}]}}, "co_reactant_on_the_clean_surface": {"Mo(110)": {"cell": "1.12 nm², 64 atoms before the gas, 3×3 k-points and 510 eV", "whole_molecule": {"held_by": "2 bonds between its H and the face's Mo", "shortest_distances_Å": {"its H to the face's Mo": 1.88}, "its_most_stretched_bond": "H–H, by 17%", "bader_charge_of_the_bound_molecule_e": -0.17, "binding_energy_eV": {"r²SCAN+rVV10": -0.5, "rev-vdW-DF2": -0.4, "optB88-vdW": -0.35, "spread": "0.15 eV (30%)"}, "vibrations": "calculated", "desorption": {"log10_prefactor_per_second_at_250_C": 14.5, "log10_rate_constant_per_second": {"r²SCAN+rVV10": [9.2, 10.2, 10.9], "rev-vdW-DF2": [10.3, 11.1, 11.7], "optB88-vdW": [10.9, 11.6, 12.1], "spread": [1.7, 1.4, 1.2]}}}, "fastest_reaction_by_r²SCAN+rVV10_at_250_C": {"equation": "H₂ → H* + H*", "sort": "scission of its H–H bond", "lengths_at_its_top_Å": {"H–H, parting": 1.06}, "bader_charge_of_the_gas's_atoms_at_its_end_e": -0.98, "barrier_eV": {"r²SCAN+rVV10": 0.05, "rev-vdW-DF2": 0.07, "optB88-vdW": 0.08, "spread": "0.03 eV"}, "top_eV": {"r²SCAN+rVV10": -0.45, "rev-vdW-DF2": -0.34, "optB88-vdW": -0.27, "spread": "0.18 eV (40%)"}, "reaction_energy_eV": {"r²SCAN+rVV10": -1.62, "rev-vdW-DF2": -1.41, "optB88-vdW": -1.33, "spread": "0.29 eV (18%)"}, "vibrations": "calculated"}, "log10_rate_of_the_fastest_reaction_per_site_per_second": {"r²SCAN+rVV10": [6.3, 6.2, 6.2], "rev-vdW-DF2": [6.3, 6.2, 6.1], "optB88-vdW": [6.2, 6.2, 6.1], "spread": [0.1, 0.0, 0.1]}}}, "co_reactant_on_what_the_precursor_leaves_at_250_C": {"SiO₂": {"the_fragment": "It's the product of Ru(chd)(CO)₃ → Ru(chd)(CO)₂* + CO. The fragment is taken as given. By r²SCAN+rVV10 at 250 °C and 10 Pa it forms at 10^-9.3 s⁻¹ for each site. That first reaction has doubts of its own. An atom that is called the face's may be the fragment's.", "cell": "1.45 nm², 120 atoms before the gas, 1×1 k-points and 540 eV", "whole_molecule": {"held_by": "no bond or hydrogen bond, going by distances", "shortest_distances_Å": {"its H to the face's H": 2.26}, "bader_charge_of_the_bound_molecule_e": 0.0, "binding_energy_eV": {"r²SCAN+rVV10": -0.07, "rev-vdW-DF2": -0.02, "optB88-vdW": -0.06, "HSE06-D3(BJ)": -0.05, "spread": "0.05 eV"}, "vibrations": "calculated", "desorption": {"log10_rate_constant_per_second": {"r²SCAN+rVV10": ["at once", "at once", "at once"], "rev-vdW-DF2": ["at once", "at once", "at once"], "optB88-vdW": ["at once", "at once", "at once"], "HSE06-D3(BJ)": ["at once", "at once", "at once"]}}}, "fastest_reaction_by_r²SCAN+rVV10_at_250_C": {"equation": "Ru(chd)(CO)₂* + H₂ → Ru(chd)(CO)₂(H₂), which leaves the face", "doubts": ["Its top is the highest structure on the lowest way through all that DFT's search calculated, and may be no true saddle.", "Some of these results are doubtful; see the notes after them."], "sort": "displacement of the whole fragment from the face", "lengths_at_its_top_Å": {"Ru–O, parting": 2.81, "Ru–H, forming": 4.27}, "barrier_eV": {"r²SCAN+rVV10": 0.12, "rev-vdW-DF2": 0.05, "optB88-vdW": 0.05, "HSE06-D3(BJ)": 0.09, "spread": "0.07 eV (58%)"}, "top_eV": {"r²SCAN+rVV10": 0.05, "rev-vdW-DF2": 0.02, "optB88-vdW": -0.01, "HSE06-D3(BJ)": 0.04, "ωB97M-V": 0.11, "spread": "0.12 eV"}, "reaction_energy_with_the_by_product_in_the_gas_eV": {"r²SCAN+rVV10": 0.48, "rev-vdW-DF2": 0.43, "optB88-vdW": 0.81, "HSE06-D3(BJ)": 0.48, "ωB97M-V": 0.46, "spread": "0.38 eV (79%)"}, "desorption_barrier_of_the_by_product_eV": {"r²SCAN+rVV10": 1.04, "rev-vdW-DF2": 0.93, "optB88-vdW": 1.27, "HSE06-D3(BJ)": 1.14, "ωB97M-V": 1.02, "spread": "0.34 eV (33%)"}, "vibrations": "calculated and estimated", "log10_prefactor_per_second_at_250_C": 13.3, "notes_on_the_results": {"doubts": ["An approximate top stands in for its transition state, so its rate is rough.", "Its top has no imaginary vibration among the atoms that were moved, so it's very flat, or needs more of the face to move."]}}, "log10_rate_of_the_fastest_reaction_per_site_per_second": {"r²SCAN+rVV10": [3.3, 3.9, 4.2], "rev-vdW-DF2": [3.7, 4.2, 4.5], "optB88-vdW": [-0.7, 1.1, 2.3], "HSE06-D3(BJ)": [3.4, 3.9, 4.3], "spread": [4.4, 3.1, 2.2]}, "other_reactions": [{"equation": "Ru(chd)(CO)₂* + H₂ → RuH(CO)₂(chd·H)*, and then RuC₈H₁₀O₂ leaves to the gas", "doubts": ["Its top is the highest structure on the lowest way through all that DFT's search calculated, and may be no true saddle.", "Some of these results are doubtful; see the notes after them."], "r²SCAN+rVV10": {"top_eV": 0.05, "reaction_energy_with_the_by_product_in_the_gas_eV": 0.32}, "notes_on_the_results": {"doubts": ["A stretch of that way, between two like minima, has no located saddle, and a higher one may lie there.", "Its top has no imaginary vibration among the atoms that were moved, so it's very flat, or needs more of the face to move.", "Its by-product was taken away and the rest relaxed. A short scan of any bond that held it met nothing harder than the reaction itself, but no saddle was searched for, so the rate is an upper limit."]}}, {"equation": "Ru(chd)(CO)₂* + H₂ → Ru(chd)(CO)(H₂)* + CO", "doubts": ["Its top is the highest structure on the lowest way through all that DFT's search calculated, and may be no true saddle."], "r²SCAN+rVV10": {"top_eV": 1.33, "reaction_energy_with_the_by_product_in_the_gas_eV": 1.51}, "notes_on_the_results": {"doubts": ["At its path's end the fragment's metal has lost its last bond to the face, which the equation doesn't show."]}}]}}, "comparison": {"about": "These are calculated steps on ideal slabs, and no forecast of whether or where a film grows, even where the methods agree. A rule that we built on such steps called 22 of 50 published cases of selective deposition rightly (44%), where always saying “no selectivity” gets 25. What follows comes from the same states as the rates above. The precursor's uptake is how often an empty site gains it for at least a second. Where the bound molecule stays that long, every collision is assumed to count, less any that a calculated saddle before that state turns back. Otherwise it's the collisions times the chance of its likeliest reaction that leaves its central atom there. It has a range where a product can fall back or carry that atom off, or where the whole molecule, if it ignored its neighbours, would fill most sites but leaves within a second, as the further step that uses that state up takes a second or no time. Where r²SCAN+rVV10 has a by-product leave within that second, its calculated exit is the further step, and gives no range.", "log10_of_the_precursor's_uptake_on_Mo(110)_over_that_on_SiO₂": {"r²SCAN+rVV10": ["4.6 to 12.4", "4.8 to 13.5", "4.9 to 12.0"], "rev-vdW-DF2": ["5.1 to 14.5", "5.2 to 14.6", "5.3 to 12.9"], "optB88-vdW": ["1.5 to 10.0", "2.3 to 10.7", "2.8 to 9.7"], "spread": [4.5, 3.9, 3.2]}, "at_250_C": "By r²SCAN+rVV10, on Mo(110) the precursor binds by 5.6 eV and stays, and is assumed to be taken up at every collision, which is an upper limit, as any barrier on its way in is left out. On SiO₂ the precursor is taken up by reacting (Ru(chd)(CO)₃ → Ru(chd)(CO)₂* + CO), at about 10^-9 s⁻¹, or at very roughly 10^-1 s⁻¹ if the product of another path (O–H* + Ru(chd)(CO)₃ → O–Ru(CO)₃(chd·H)*), which can fall back, is used up at once. On SiO₂ that reaction may have an easier way than the one that is given, so the rate may be too low. Its calculated uptake is at least tenfold faster on Mo(110) by all 3 methods."}, "run_times": {"about": "Measured hours of all the calculations that this pair draws on, most of which other records share. A card is a GPU.", "programs": ["dft", "dft", "PET-MAD-S 1.6.0", "dft-python", "simple-dftd3 1.7"], "r²SCAN+rVV10": {"core_hours": 1008.96}, "rev-vdW-DF2": {"core_hours": 31.34}, "optB88-vdW": {"core_hours": 44.55}, "HSE06-D3(BJ)": {"core_hours": 37.26, "card_hours": 0.05}, "ωB97M-V": {"core_hours": 113.92, "card_hours": 0.11}, "searches, and other runs": {"core_hours": 246.93, "card_hours": 0.19}}}